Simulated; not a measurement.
{"formula": "LiInSi2O6", "space_group": "C2/c", "property": "refractive index and optical absorption", "method": {"name": "r²SCAN by independent particles, moved to HSE06's gap, without excitons, local fields, phonons or spin–orbit coupling", "program": "dft", "known_error": "In our tests on 54 crystals with direct gaps over 1.2 eV, it missed the refractive index measured below the gap by 3% on average, while Abbe numbers were about a quarter too high, and absorption near the edge was often only half the measured."}, "notes": ["The remaining notes are on the crystal's structure and ground state.", "The gap in r²SCAN is typically 20 to 30% too narrow, by our tests."], "caution": "The crystal's structure or ground state is in some doubt; see the notes after the results.", "values": {"refractive_index_at_long_wavelengths": 1.67, "electronic_permittivity": 2.78, "refractive_index_at_589_nm": 1.68, "refractive_index_at_589_nm_by_polarisation": {"perpendicular to the bc plane": 1.67, "along b": 1.68, "along c": 1.69}, "birefringence_at_long_wavelengths": 0.02, "birefringence_at_589_nm": 0.021, "abbe_number": 65, "onset_of_direct_absorption_at_1_per_μm_eV": 5.92, "onset_above_band_gap_eV": 0.23, "onset_of_direct_absorption_at_10_per_μm_eV": 7.09, "direct_absorption_at_589_nm_per_μm": 0, "efficiency_of_an_ideal_solar_cell_0.5_μm_thick_by_direct_absorption_percent": 0.0}, "structure": {"cell": {"a": 9.812, "b": 9.104, "c": 5.393, "beta": 110.59}, "sites": [["Li", "4e", 0, 0.258, 0.25], ["In", "4e", 0, 0.6082, 0.25], ["Si", "8f", 0.1978, 0.0849, 0.7192], ["O", "8f", 0.1229, 0.417, 0.1641], ["O", "8f", 0.1267, 0.2431, 0.6305], ["O", "8f", 0.1465, 0.0194, 0.9552]], "relaxed_in": "r²SCAN", "starting_structure": "a guess, made by putting other elements into a known structure and scaling its cell"}, "ground_state": {"method": "r²SCAN", "program": "dft", "energy_above_hull_meV_per_atom": 0, "magnetic_order": "none"}, "notes_on_the_results": {"notes": ["Every transition is moved up by 1.13 eV, which makes the least direct gap 5.84 eV, as in HSE06. The band gap in HSE06 is 5.69 eV, and without phonons nothing is absorbed between the two.", "The transition across r²SCAN's least direct gap, at Γ, is allowed: its Kane energy 2|p|²/m is 1.05 eV, as a mean over polarisations.", "Some polarisation reaches 1 per μm at 5.84 eV, and at 6.44 eV all of them do, a spread of 0.60 eV. The first polarisation lies at 17° from c and the last along b, 90° apart.", "Up to 13 eV, the mean ε₂, smoothed by 0.1 eV, has peaks of 1.4 at 8.4 eV and 3.1 at 11.4 eV.", "The onsets share the error of HSE06's gap. In our tests on crystals other than halides to which it gave 4 to 6 eV, HSE06 missed 14 measured band gaps by 0.4 eV on average, nearly always too narrow, and 28 edges of absorption by as much, either way.", "The remaining notes are on the crystal's structure and ground state.", "The crystal's relaxation moved far from the starting structure."]}, "run_times": {"this_property": ["HSE06 single point with band energies (20 atoms, 24 k-points, bands at 4 k-points): 16 s on 16 vCPUs (Intel Xeon).", "r²SCAN single point with independent-particle optics (20 atoms, 75 k-points, 113 bands, k·p interpolation between the k-points): 73 s on 4 vCPUs (Intel Xeon).", "r²SCAN single point with independent-particle optics (20 atoms, 75 k-points, 1 k-point for the optics, 35 empty bands): 18 s on 4 vCPUs (Intel Xeon).", "Together these used 10 vCPU-minutes."]}}